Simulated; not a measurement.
{"material": "monolayer HfSe₂ on Cr(110)", "family": "contacts to monolayer semiconductors", "design": {"channel": "HfSe2", "contact": "Cr", "face": null}, "system": "monolayer HfSe₂ on Cr(110)", "channel": "HfSe₂", "contact": "Cr", "contact_structure": "bcc", "contact_face": "(110)", "method": "One unstrained sheet on a slab of the contact, relaxed in r²SCAN+rVV10 by our DFT code, with 0.1 eV of Gaussian smearing, from a structure that the learned potential PET-MAD had chosen and relaxed. The free sheet's HSE06 band edges, with spin–orbit shifts from r²SCAN in VASP, are placed by the electrostatic potential at the sheet's innermost atoms. The values are the cells' weighted mean.", "check_against_measurements": {"summary": "Against published spectra of 18 monolayers on clean conductors (such as those of Bruix et al.), hole barriers were 0.20 eV off (root mean square, and 0.64 at worst), and the change from one channel to another 0.13 eV off, while three monolayer transistors' electron barriers (Xing et al. and Liu et al.) were 0.16 to 0.63 eV under the calculated ones. The change from one contact to another is much less sure: in those spectra it was 0.23 eV off, no better than predicting no change (0.20), and in devices, mostly of thicker flakes that were calculated as one sheet, it was 0.34 eV off against 0.42, a gain that rests on one laboratory's series, with only 5 of 14 large calculated changes measured at half their size or more. One more measured contact gave no result, as its relaxation didn't settle. A later comparison, with one spectrum each of MoSSe, WSSe, PtTe₂, phosphorene, arsenene and PbI₂ (such as that of Sakano et al.), was worse: their hole barriers were 0.38 eV off (0.73 for phosphorene), and a change of channel 0.41 eV, against 0.73 for predicting none. Beyond those, only the dichalcogenides of Mo and W, PtSe₂, InSe and GaSe were compared. The other properties, the metallic compounds and most of the other contacts weren't.", "properties": {"electron barrier": {"bar": "missed, with an error of 0.23 eV in a change of contact in spectra, against 0.20 for predicting no change, though it met the bar in devices and, over all the spectra, for a change of channel", "least_change_taken_as_resolved": "0.45 eV"}, "hole barrier": {"bar": "missed, with an error of 0.23 eV in a change of contact in spectra, against 0.20 for predicting no change, though it met the bar in devices and, over all the spectra, for a change of channel", "least_change_taken_as_resolved": "0.45 eV"}}, "failed": {"a barrier's change between two contacts, against spectra": "an error in a change of 0.23 eV, against a bar of 0.40 and 0.20 for predicting no change, though it beat that against devices"}}, "limits": "This is an ideal, clean and static contact to an undoped sheet, unlike a metal that is evaporated straight onto one. The free sheet's edges are moved rigidly, which leaves out the contact's screening of the gap and the mixing of their states. Barriers read from transistors can be far lower. Only pure Fe, Co and Ni have spin, and no charge density wave is looked for, though a contact's free top layer can relax into one. The sheet can shift one thin slab's work function by up to about 0.3 eV.", "caution": "Some of these results are doubtful; see the notes after them.", "definitions": "The electron barrier is the sheet's conduction edge less the Fermi level, and the hole barrier the Fermi level less its valence edge. The spacing is between the two facing planes of atoms. The work of separation parts the two without letting either relax.", "free_sheet": {"structure": "1T", "lattice_A": [3.754, 3.754], "ionisation_energy_eV": 5.908, "electron_affinity_eV": 4.772}, "values": {"electron_barrier_eV": 0.516, "hole_barrier_eV": 0.62, "work_function_of_slab_underside_eV": 5.029, "vacuum_level_change_on_adding_sheet_eV": -0.234, "rigid_work_of_separation_J_per_m2": 2.426, "spacing_between_outer_planes_A": 2.169}, "cells": [{"contact_thickness": "5 planes", "contact_strains": [0.0345, -0.0334], "area_A2": 73.25, "weight": 0.5, "values": {"electron_barrier_eV": 0.515, "hole_barrier_eV": 0.621, "work_function_of_slab_underside_eV": 5.017, "vacuum_level_change_on_adding_sheet_eV": -0.225, "rigid_work_of_separation_J_per_m2": 2.421, "spacing_between_outer_planes_A": 2.168}, "largest_force_eV_per_A": 0.017, "structure_from_learned_potential": {"cell_A": [[-7.509, 0.0, 0.0], [1.877, -9.754, 0.0], [0.0, 0.0, 27.485]], "symbols": ["Hf", "Se", "Se", "Hf", "Se", "Se", "Hf", "Se", "Se", "Hf", "Se", "Se", "Hf", "Se", "Se", "Hf", "Se", "Se", "Cr", "Cr", "Cr", "Cr", "Cr", "Cr", "Cr", "Cr", "Cr", "Cr", "Cr", "Cr", "Cr", "Cr", "Cr", "Cr", "Cr", "Cr", "Cr", "Cr", "Cr", "Cr", "Cr", "Cr", "Cr", "Cr", "Cr", "Cr", "Cr", "Cr", "Cr", "Cr", "Cr", "Cr", "Cr", "Cr", "Cr", "Cr", "Cr", "Cr", "Cr", "Cr", "Cr", "Cr", "Cr", "Cr", "Cr", "Cr", "Cr", "Cr", "Cr", "Cr", "Cr", "Cr", "Cr", "Cr", "Cr", "Cr", "Cr", "Cr", "Cr", "Cr", "Cr", "Cr", "Cr"], "positions_A": [[-8.737, -9.849, 19.182], [-8.644, -7.543, 20.476], [-6.896, -8.96, 17.305], [-10.582, -6.732, 18.932], [-10.646, -4.232, 19.39], [-8.798, -6.1, 16.892], [-4.938, -9.824, 19.129], [-5.037, -7.546, 20.441], [-3.034, -8.914, 17.449], [-6.866, -6.694, 18.666], [-6.761, -4.245, 19.388], [-4.904, -6.336, 16.892], [-8.672, -3.573, 17.62], [-8.684, -1.453, 20.207], [-6.798, -1.798, 16.897], [-4.962, -3.752, 17.404], [-4.993, -1.2, 20.485], [-3.097, -1.846, 17.073], [0.599, -5.877, 15.165], [-0.116, -8.321, 14.923], [-0.031, 0.025, 14.978], [-0.761, -2.305, 14.908], [-1.479, -4.483, 14.947], [-2.131, -6.8, 14.778], [-2.897, -9.005, 14.95], [-2.771, -0.709, 14.872], [-3.482, -3.072, 14.972], [-4.207, -5.184, 14.872], [-4.872, -7.554, 14.796], [-5.502, -1.49, 14.843], [-6.306, -3.742, 14.924], [-5.56, -5.628, 12.946], [1.227, -7.879, 12.946], [-4.26, -9.379, 12.946], [-6.859, -1.876, 12.946], [-0.072, -4.127, 12.946], [-0.794, -6.378, 12.946], [-1.516, -8.629, 12.946], [-1.372, -0.375, 12.946], [-2.094, -2.626, 12.946], [-2.816, -4.877, 12.946], [-3.538, -7.128, 12.946], [-4.116, -1.126, 12.946], [-4.838, -3.376, 12.946], [-4.188, -5.252, 10.927], [-4.91, -7.503, 10.927], [-2.888, -9.004, 10.927], [-5.487, -1.501, 10.927], [-6.209, -3.752, 10.927], [0.578, -6.003, 10.927], [-0.144, -8.254, 10.927], [-5.632, -9.754, 10.927], [-0.722, -2.251, 10.927], [-1.444, -4.502, 10.927], [-2.166, -6.753, 10.927], [-2.744, -0.75, 10.927], [-3.466, -3.001, 10.927], [-2.816, -4.877, 8.915], [-3.538, -7.128, 8.915], [-1.516, -8.629, 8.915], [-4.116, -1.126, 8.915], [-4.838, -3.376, 8.915], [-5.56, -5.628, 8.915], [1.227, -7.879, 8.915], [-4.26, -9.379, 8.915], [-6.859, -1.876, 8.915], [-0.072, -4.127, 8.915], [-0.794, -6.378, 8.915], [-1.372, -0.375, 8.915], [-2.094, -2.626, 8.915], [-1.444, -4.502, 7.0], [-2.166, -6.753, 7.0], [-0.144, -8.254, 7.0], [-2.744, -0.75, 7.0], [-3.466, -3.001, 7.0], [-4.188, -5.252, 7.0], [-4.91, -7.503, 7.0], [-2.888, -9.004, 7.0], [-5.487, -1.501, 7.0], [-6.209, -3.752, 7.0], [0.578, -6.003, 7.0], [1.877, -9.754, 7.0], [-0.722, -2.251, 7.0]]}, "structure_after_dft": {"cell_A": [[-7.509, 0.0, 0.0], [1.877, -9.754, 0.0], [0.0, 0.0, 27.485]], "symbols": ["Hf", "Se", "Se", "Hf", "Se", "Se", "Hf", "Se", "Se", "Hf", "Se", "Se", "Hf", "Se", "Se", "Hf", "Se", "Se", "Cr", "Cr", "Cr", "Cr", "Cr", "Cr", "Cr", "Cr", "Cr", "Cr", "Cr", "Cr", "Cr", "Cr", "Cr", "Cr", "Cr", "Cr", "Cr", "Cr", "Cr", "Cr", "Cr", "Cr", "Cr", "Cr", "Cr", "Cr", "Cr", "Cr", "Cr", "Cr", "Cr", "Cr", "Cr", "Cr", "Cr", "Cr", "Cr", "Cr", "Cr", "Cr", "Cr", "Cr", "Cr", "Cr", "Cr", "Cr", "Cr", "Cr", "Cr", "Cr", "Cr", "Cr", "Cr", "Cr", "Cr", "Cr", "Cr", "Cr", "Cr", "Cr", "Cr", "Cr", "Cr"], "positions_A": [[-8.641, -9.974, 19.119], [-8.506, -7.682, 20.428], [-6.751, -8.99, 17.282], [-10.453, -6.796, 18.902], [-10.508, -4.303, 19.379], [-8.643, -6.158, 16.863], [-4.852, -9.904, 19.094], [-4.894, -7.647, 20.42], [-2.937, -8.994, 17.426], [-6.751, -6.74, 18.665], [-6.622, -4.318, 19.414], [-4.718, -6.341, 16.959], [-8.507, -3.654, 17.624], [-8.573, -1.55, 20.168], [-6.743, -1.855, 16.84], [-4.863, -3.756, 17.415], [-4.893, -1.336, 20.403], [-2.921, -1.926, 17.034], [0.603, -5.934, 15.012], [-0.094, -8.304, 14.918], [-0.009, 0.018, 14.96], [-0.766, -2.299, 14.902], [-1.466, -4.496, 14.948], [-2.136, -6.816, 14.775], [-2.887, -9.013, 14.937], [-2.778, -0.72, 14.858], [-3.456, -3.048, 14.924], [-4.2, -5.186, 14.878], [-4.864, -7.523, 14.817], [-5.509, -1.484, 14.809], [-6.27, -3.751, 14.951], [-5.56, -5.628, 12.943], [1.227, -7.879, 12.943], [-4.26, -9.379, 12.943], [-6.859, -1.876, 12.943], [-0.072, -4.127, 12.943], [-0.794, -6.378, 12.943], [-1.516, -8.629, 12.943], [-1.372, -0.375, 12.943], [-2.094, -2.626, 12.943], [-2.816, -4.877, 12.943], [-3.538, -7.128, 12.943], [-4.116, -1.126, 12.943], [-4.838, -3.376, 12.943], [-4.188, -5.252, 10.944], [-4.91, -7.503, 10.944], [-2.888, -9.004, 10.944], [-5.487, -1.501, 10.944], [-6.209, -3.752, 10.944], [0.578, -6.003, 10.944], [-0.144, -8.254, 10.944], [-5.632, -9.754, 10.944], [-0.722, -2.251, 10.944], [-1.444, -4.502, 10.944], [-2.166, -6.753, 10.944], [-2.744, -0.75, 10.944], [-3.466, -3.001, 10.944], [-2.816, -4.877, 8.933], [-3.538, -7.128, 8.933], [-1.516, -8.629, 8.933], [-4.116, -1.126, 8.933], [-4.838, -3.376, 8.933], [-5.56, -5.628, 8.933], [1.227, -7.879, 8.933], [-4.26, -9.379, 8.933], [-6.859, -1.876, 8.933], [-0.072, -4.127, 8.933], [-0.794, -6.378, 8.933], [-1.372, -0.375, 8.933], [-2.094, -2.626, 8.933], [-1.444, -4.502, 7.016], [-2.166, -6.753, 7.016], [-0.144, -8.254, 7.016], [-2.744, -0.75, 7.016], [-3.466, -3.001, 7.016], [-4.188, -5.252, 7.016], [-4.91, -7.503, 7.016], [-2.888, -9.004, 7.016], [-5.487, -1.501, 7.016], [-6.209, -3.752, 7.016], [0.578, -6.003, 7.016], [1.877, -9.754, 7.016], [-0.722, -2.251, 7.016]]}}, {"contact_thickness": "6 planes", "contact_strains": [0.0345, -0.0334], "area_A2": 73.25, "weight": 0.5, "values": {"electron_barrier_eV": 0.516, "hole_barrier_eV": 0.62, "work_function_of_slab_underside_eV": 5.041, "vacuum_level_change_on_adding_sheet_eV": -0.244, "rigid_work_of_separation_J_per_m2": 2.432, "spacing_between_outer_planes_A": 2.17}, "largest_force_eV_per_A": 0.04, "structure_from_learned_potential": {"cell_A": [[-7.509, 0.0, 0.0], [1.877, -9.754, 0.0], [0.0, 0.0, 29.498]], "symbols": ["Hf", "Se", "Se", "Hf", "Se", "Se", "Hf", "Se", "Se", "Hf", "Se", "Se", "Hf", "Se", "Se", "Hf", "Se", "Se", "Cr", "Cr", "Cr", "Cr", "Cr", "Cr", "Cr", "Cr", "Cr", "Cr", "Cr", "Cr", "Cr", "Cr", "Cr", "Cr", "Cr", "Cr", "Cr", "Cr", "Cr", "Cr", "Cr", "Cr", "Cr", "Cr", "Cr", "Cr", "Cr", "Cr", "Cr", "Cr", "Cr", "Cr", "Cr", "Cr", "Cr", "Cr", "Cr", "Cr", "Cr", "Cr", "Cr", "Cr", "Cr", "Cr", "Cr", "Cr", "Cr", "Cr", "Cr", "Cr", "Cr", "Cr", "Cr", "Cr", "Cr", "Cr", "Cr", "Cr", "Cr", "Cr", "Cr", "Cr", "Cr", "Cr", "Cr", "Cr", "Cr", "Cr", "Cr", "Cr", "Cr", "Cr", "Cr", "Cr", "Cr", "Cr"], "positions_A": [[-9.868, -11.256, 19.412], [-9.901, -8.7, 22.498], [-8.002, -9.351, 19.08], [-11.724, -7.574, 21.137], [-11.825, -5.296, 22.45], [-9.82, -6.665, 19.457], [-6.069, -11.078, 19.63], [-6.085, -8.963, 22.209], [-4.196, -9.304, 18.906], [-8.015, -7.599, 21.189], [-7.923, -5.294, 22.484], [-6.172, -6.708, 19.314], [-9.86, -4.482, 20.94], [-9.922, -1.982, 21.399], [-8.076, -3.849, 18.901], [-6.145, -4.443, 20.675], [-6.035, -1.996, 21.397], [-4.181, -4.087, 18.901], [0.606, -6.07, 16.931], [-0.172, -8.213, 16.879], [-0.039, -0.053, 16.917], [-0.756, -2.233, 16.954], [-1.409, -4.549, 16.787], [-2.176, -6.754, 16.958], [-2.903, -8.992, 16.85], [-2.76, -0.822, 16.979], [-3.484, -2.934, 16.879], [-4.149, -5.302, 16.804], [-4.941, -7.478, 16.986], [-5.583, -1.491, 16.932], [-6.187, -3.625, 17.174], [-5.56, -5.628, 14.955], [1.227, -7.879, 14.955], [-4.26, -9.379, 14.955], [-6.859, -1.876, 14.955], [-0.072, -4.127, 14.955], [-0.794, -6.378, 14.955], [-1.516, -8.629, 14.955], [-1.372, -0.375, 14.955], [-2.094, -2.626, 14.955], [-2.816, -4.877, 14.955], [-3.538, -7.128, 14.955], [-4.116, -1.126, 14.955], [-4.838, -3.376, 14.955], [-4.188, -5.252, 12.938], [-4.91, -7.503, 12.938], [-2.888, -9.004, 12.938], [-5.487, -1.501, 12.938], [-6.209, -3.752, 12.938], [0.578, -6.003, 12.938], [-0.144, -8.254, 12.938], [-5.632, -9.754, 12.938], [-0.722, -2.251, 12.938], [-1.444, -4.502, 12.938], [-2.166, -6.753, 12.938], [-2.744, -0.75, 12.938], [-3.466, -3.001, 12.938], [-2.816, -4.877, 10.929], [-3.538, -7.128, 10.929], [-1.516, -8.629, 10.929], [-4.116, -1.126, 10.929], [-4.838, -3.376, 10.929], [-5.56, -5.628, 10.929], [1.227, -7.879, 10.929], [-4.26, -9.379, 10.929], [-6.859, -1.876, 10.929], [-0.072, -4.127, 10.929], [-0.794, -6.378, 10.929], [-1.372, -0.375, 10.929], [-2.094, -2.626, 10.929], [-1.444, -4.502, 8.914], [-2.166, -6.753, 8.914], [-0.144, -8.254, 8.914], [-2.744, -0.75, 8.914], [-3.466, -3.001, 8.914], [-4.188, -5.252, 8.914], [-4.91, -7.503, 8.914], [-2.888, -9.004, 8.914], [-5.487, -1.501, 8.914], [-6.209, -3.752, 8.914], [0.578, -6.003, 8.914], [1.877, -9.754, 8.914], [-0.722, -2.251, 8.914], [-0.072, -4.127, 7.0], [-0.794, -6.378, 7.0], [1.227, -7.879, 7.0], [-1.372, -0.375, 7.0], [-2.094, -2.626, 7.0], [-2.816, -4.877, 7.0], [-3.538, -7.128, 7.0], [-1.516, -8.629, 7.0], [-4.116, -1.126, 7.0], [-4.838, -3.376, 7.0], [-5.56, -5.628, 7.0], [-4.26, -9.379, 7.0], [-6.859, -1.876, 7.0]]}, "structure_after_dft": {"cell_A": [[-7.509, 0.0, 0.0], [1.877, -9.754, 0.0], [0.0, 0.0, 29.498]], "symbols": ["Hf", "Se", "Se", "Hf", "Se", "Se", "Hf", "Se", "Se", "Hf", "Se", "Se", "Hf", "Se", "Se", "Hf", "Se", "Se", "Cr", "Cr", "Cr", "Cr", "Cr", "Cr", "Cr", "Cr", "Cr", "Cr", "Cr", "Cr", "Cr", "Cr", "Cr", "Cr", "Cr", "Cr", "Cr", "Cr", "Cr", "Cr", "Cr", "Cr", "Cr", "Cr", "Cr", "Cr", "Cr", "Cr", "Cr", "Cr", "Cr", "Cr", "Cr", "Cr", "Cr", "Cr", "Cr", "Cr", "Cr", "Cr", "Cr", "Cr", "Cr", "Cr", "Cr", "Cr", "Cr", "Cr", "Cr", "Cr", "Cr", "Cr", "Cr", "Cr", "Cr", "Cr", "Cr", "Cr", "Cr", "Cr", "Cr", "Cr", "Cr", "Cr", "Cr", "Cr", "Cr", "Cr", "Cr", "Cr", "Cr", "Cr", "Cr", "Cr", "Cr", "Cr"], "positions_A": [[-9.781, -11.259, 19.414], [-9.818, -8.826, 22.42], [-7.843, -9.423, 19.049], [-11.656, -7.645, 21.108], [-11.695, -5.384, 22.43], [-9.737, -6.739, 19.439], [-5.92, -11.157, 19.621], [-5.99, -9.035, 22.193], [-4.149, -9.352, 18.852], [-7.934, -7.711, 21.137], [-7.804, -5.416, 22.438], [-6.045, -6.734, 19.295], [-9.75, -4.535, 20.907], [-9.796, -2.041, 21.382], [-7.932, -3.906, 18.875], [-6.044, -4.481, 20.677], [-5.912, -2.055, 21.415], [-4.016, -4.092, 18.962], [0.626, -6.058, 16.927], [-0.178, -8.225, 16.867], [-0.043, -0.045, 16.905], [-0.739, -2.246, 16.953], [-1.413, -4.569, 16.784], [-2.165, -6.76, 16.947], [-2.909, -8.987, 16.819], [-2.734, -0.797, 16.936], [-3.475, -2.932, 16.886], [-4.143, -5.272, 16.822], [-4.918, -7.486, 16.973], [-5.547, -1.495, 16.957], [-6.182, -3.684, 17.03], [-5.56, -5.628, 14.946], [1.227, -7.879, 14.946], [-4.26, -9.379, 14.946], [-6.859, -1.876, 14.946], [-0.072, -4.127, 14.946], [-0.794, -6.378, 14.946], [-1.516, -8.629, 14.946], [-1.372, -0.375, 14.946], [-2.094, -2.626, 14.946], [-2.816, -4.877, 14.946], [-3.538, -7.128, 14.946], [-4.116, -1.126, 14.946], [-4.838, -3.376, 14.946], [-4.188, -5.252, 12.947], [-4.91, -7.503, 12.947], [-2.888, -9.004, 12.947], [-5.487, -1.501, 12.947], [-6.209, -3.752, 12.947], [0.578, -6.003, 12.947], [-0.144, -8.254, 12.947], [-5.632, -9.754, 12.947], [-0.722, -2.251, 12.947], [-1.444, -4.502, 12.947], [-2.166, -6.753, 12.947], [-2.744, -0.75, 12.947], [-3.466, -3.001, 12.947], [-2.816, -4.877, 10.946], [-3.538, -7.128, 10.946], [-1.516, -8.629, 10.946], [-4.116, -1.126, 10.946], [-4.838, -3.376, 10.946], [-5.56, -5.628, 10.946], [1.227, -7.879, 10.946], [-4.26, -9.379, 10.946], [-6.859, -1.876, 10.946], [-0.072, -4.127, 10.946], [-0.794, -6.378, 10.946], [-1.372, -0.375, 10.946], [-2.094, -2.626, 10.946], [-1.444, -4.502, 8.936], [-2.166, -6.753, 8.936], [-0.144, -8.254, 8.936], [-2.744, -0.75, 8.936], [-3.466, -3.001, 8.936], [-4.188, -5.252, 8.936], [-4.91, -7.503, 8.936], [-2.888, -9.004, 8.936], [-5.487, -1.501, 8.936], [-6.209, -3.752, 8.936], [0.578, -6.003, 8.936], [1.877, -9.754, 8.936], [-0.722, -2.251, 8.936], [-0.072, -4.127, 7.014], [-0.794, -6.378, 7.014], [1.227, -7.879, 7.014], [-1.372, -0.375, 7.014], [-2.094, -2.626, 7.014], [-2.816, -4.877, 7.014], [-3.538, -7.128, 7.014], [-1.516, -8.629, 7.014], [-4.116, -1.126, 7.014], [-4.838, -3.376, 7.014], [-5.56, -5.628, 7.014], [-4.26, -9.379, 7.014], [-6.859, -1.876, 7.014]]}}], "notes_on_the_results": {"notes": ["in the first cell, the atoms of the sheet's lowest plane lie from 1.94 to 2.53 Å over the contact's top plane, and the barriers are means over places that differ by up to 0.48 eV", "in the second cell, the atoms of the sheet's lowest plane lie from 1.94 to 2.53 Å over the contact's top plane, and the barriers are means over places that differ by up to 0.48 eV", "a bond in the sheet has changed by over 10%, so the barriers only say where the free sheet's edges would lie"]}, "run_times": ["starting structure from the learned potential PET-MAD, 2 runs (83 to 96 atoms): 84 to 112 s each on 16 vCPUs (AMD EPYC).", "r²SCAN+rVV10 relaxation in our DFT code (83 atoms): 1,087 s on 16 vCPUs (AMD EPYC).", "r²SCAN+rVV10 single point in our DFT code, 2 runs (83 to 96 atoms): 135 to 237 s each on 60 vCPUs (AMD EPYC, Intel Xeon).", "r²SCAN+rVV10 single points on the whole and its two parts in our DFT code (83 atoms): 388 s on 16 vCPUs (AMD EPYC).", "r²SCAN+rVV10 relaxation in our DFT code (96 atoms): 845 s on 60 vCPUs (Intel Xeon).", "r²SCAN+rVV10 single points on the whole and its two parts in our DFT code (96 atoms): 300 s on 60 vCPUs (Intel Xeon)."]}